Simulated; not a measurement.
{"formula": "Sr2PdPt4Sn3", "space_group": "P-4m2", "property": "relaxed structure and formation energy", "method": {"name": "r²SCAN", "program": "our DFT code", "known_error": "On alloys and other crystals with few anions or none in our tests, it missed measured formation enthalpies by 0.05 eV per atom and volumes by 1.5% on average. Its competing phases and elements may have used any of our builds. Put on one zero, their energies agreed within 0.13 meV per atom in nine of ten, but about one magnetic run in fifty ended in another state."}, "notes": ["The values with spin–orbit coupling rest on a further run, with no atom moved. All the others leave it out. In our tests on six compounds, our DFT code and VASP differed by 0.01 eV per atom on average in the coupling's effect on the formation energy.", "The hull is built from a list of measured and predicted phases of these elements, in the same method. Most of those were relaxed by a learned potential and then loosely by DFT, which in a few left the potential's cell as it was.", "In our tests the cohesive energies of 22 transition metals missed by 0.4 eV per atom on average, and a compound carries its elements' errors in proportion.", "The states at the Fermi level are averaged over about 0.1 eV.", "A label such as Pt1 counts that element's sites, in the structure's order.", "The formation energy is relative to fcc Sr (ferromagnetic in r²SCAN, unlike the real metal; the moments lower that metal by about 8 meV per Sr atom), fcc Pd (ferromagnetic in r²SCAN, unlike the real metal; the moments lower that metal by about 10 meV per Pd atom), fcc Pt and grey Sn.", "Our list of phases has no other structure of this formula, so none was compared.", "r²SCAN puts grey tin, the reference for Sn, about 0.1 eV per atom too far below white tin, the metal (against the real difference in Mehl et al., arXiv:2010.07168). So a metal's formation energy can be about 0.1 eV too high for each Sn atom, as our fit to measured intermetallics also finds, with a wide scatter. That changes its energy above the hull only where elemental Sn is a competing phase."], "structure": {"cell": {"a": 4.405, "c": 11.43}, "sites": [["Sr", "2g", 0, 0.5, 0.239], ["Pd", "1a", 0, 0, 0], ["Pt", "1c", 0.5, 0.5, 0.5], ["Pt", "1d", 0, 0, 0.5], ["Pt", "2g", 0, 0.5, 0.8587], ["Sn", "1b", 0.5, 0.5, 0], ["Sn", "2g", 0, 0.5, 0.6304]], "relaxed_in": "r²SCAN", "before_relaxation": {"source": "a calculated one from the Alexandria database", "space_group": "P-4m2", "cell": {"a": 4.409, "c": 11.629}, "sites": [["Sr", "2g", 0, 0.5, 0.238], ["Pd", "1a", 0, 0, 0], ["Pt", "1c", 0.5, 0.5, 0.5], ["Pt", "1d", 0, 0, 0.5], ["Pt", "2g", 0, 0.5, 0.8576], ["Sn", "1b", 0.5, 0.5, 0], ["Sn", "2g", 0, 0.5, 0.6315]]}}, "values": {"formation_energy_eV_per_atom": -0.766, "energy_above_hull_meV_per_atom": 65, "cohesive_energy_eV_per_atom": 4.78, "band_gap_eV": 0.0, "states_at_fermi_level_per_eV_per_atom": 0.5, "unenhanced_sommerfeld_coefficient_mJ_per_K2_per_mol_of_atoms": 1.17, "density_g_per_cm3": 10.62, "volume_Å3_per_atom": 22.18, "magnetic_order": "none", "formation_energy_with_spin_orbit_eV_per_atom": -0.735, "band_gap_with_spin_orbit_eV": 0.0, "states_at_fermi_level_with_spin_orbit_per_eV_per_atom": 0.5, "dimensions_of_bonding": 3, "is_polar": false, "nearest_neighbours_Å": {"Pt–Sn": 2.61, "Pd–Pt": 2.73, "Sr–Pt": 3.31}, "neighbours": {"Sr": "8 Pt (4 at 3.31 and 4 at 3.71 Å), 6 Sn (4 at 3.45 and 2 at 3.51 Å) and 2 Pd at 3.51 Å", "Pd": "4 Pt at 2.73 Å, 4 Sn at 3.11 Å and 4 Sr at 3.51 Å [distorted cuboctahedron]", "Pt1 and Pt2": "4 Sn at 2.66 Å, 4 Pt at 3.11 Å and 4 Sr at 3.71 Å", "Pt3": "3 Sn (1 at 2.61 and 2 at 2.73 Å), 2 Pd at 2.73 Å and 4 Sr at 3.31 Å", "Sn1": "4 Pt at 2.73 Å, 4 Pd at 3.11 Å and 4 Sr at 3.51 Å [distorted cuboctahedron]", "Sn2": "5 Pt (1 at 2.61 and 4 at 2.66 Å) and 4 Sr at 3.45 Å"}, "lowest_mixture_of_other_formulas": [{"formula": "SrPt2Sn2", "space_group": "P2_1/m", "share_of_atoms": 0.625, "formation_energy_eV_per_atom": -0.862, "structure_is_from": "OQMD"}, {"formula": "SrPt2", "space_group": "Fd-3m", "share_of_atoms": 0.225, "formation_energy_eV_per_atom": -0.946, "structure_is_from": "the Materials Project"}, {"formula": "Pd2Sn", "space_group": "Pnma", "share_of_atoms": 0.15, "formation_energy_eV_per_atom": -0.528, "structure_is_from": "the Materials Project"}], "energy_above_that_mixture_meV_per_atom": 65}, "notes_on_the_results": {"notes": ["DFT reaches this structure both by itself and after a learned potential has taken the relaxation's first steps. No distortion of lower symmetry was looked for, except any that an order of spins or orbitals brings, so the crystal may be unstable against one.", "No lower state came from starting with parallel or opposed spins."]}, "run_times": {"relaxation_and_ground_state": ["The learned potential PET-MAD, first guess at the structure, which DFT may not use (10 atoms): 14 s on 4 vCPUs (AMD EPYC).", "Our DFT code, r²SCAN single point, 9 runs: from 13 s (10 atoms, 36 k-points, spin-polarised) to 55 s (20 atoms, 72 k-points, spin-polarised, light settings) on 4 vCPUs (AMD EPYC), summing to 3.8 min.", "Our DFT code, r²SCAN single point, 2 runs (20 atoms, 72 k-points, spin-polarised, light settings): 23 to 27 s each on 16 vCPUs (AMD EPYC).", "Our DFT code, r²SCAN relaxation (10 atoms, 192 k-points, 8 steps): 24 s on 16 vCPUs (AMD EPYC).", "Our DFT code, r²SCAN relaxation (10 atoms, 72 k-points, 4 steps): 16 s on 4 vCPUs (AMD EPYC).", "Our DFT code, r²SCAN single point with band energies (10 atoms, 196 k-points, bands at 121 k-points): 29 s on 16 vCPUs (AMD EPYC).", "Our DFT code, r²SCAN single point with density of states (10 atoms, 147 k-points, 1,176-point k-mesh for the density of states): 16 s on 16 vCPUs (AMD EPYC).", "Our DFT code, r²SCAN+SOC single point with density of states (10 atoms, 147 k-points, 1,176-point k-mesh for the density of states): 45 s on 16 vCPUs (AMD EPYC).", "Together these used 61 vCPU-minutes."]}}